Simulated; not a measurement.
{"material": "Hf0.5Zr0.5O2 with Sc on 3.12% of the cation sites and P on 3.12% of the cation sites, stress-free", "series": ["Hf0.5Zr0.5O2 with 1 Sc on cation sites and 1 X on cation sites, in a cell of 32 formula units, stress-free: the element X changes", "Hf0.5Zr0.5O2 with 1 X on cation sites and 1 P on cation sites, in a cell of 32 formula units, stress-free: the element X changes", "Fluorite oxides with 1 Sc on cation sites and 1 P on cation sites, in a cell of 32 formula units, stress-free: the host changes", "Hf0.5Zr0.5O2 with n Sc on cation sites and n P on cation sites, in a cell of 32 formula units, stress-free: the number n changes"], "method": "Plane-wave PAW DFT in our DFT code, with static nuclei, in a neutral periodic cell of 32 formula units, Hf15Zr15ScPO64. Structures were searched with the learned potential PET-MAD, which also proposed the steps, and relaxed on r²SCAN+rVV10's forces at the k-point (¼, ¼, ¼). Values in r²SCAN, PBEsol and LDA are each relaxed again in that functional, on its own lattice, and HSE06's are single points on the r²SCAN+rVV10 structures. Energies, gaps and charges are taken on four k-points that include Γ, after a search for lower electronic states, which also tries spin in the main method, and in the others if the gap is narrow. A gap is between the last filled and the first empty level there, a defect's included. The smooth cutoff is centred at 570 eV, or 510 eV in HSE06. The cell's edges are free and its angles held, but for the monoclinic phase's own. The polar phase's long axis is a, its polar and spacer layers alternate along b, and its polar axis is c. Space groups are those of the pure oxides. Each phase was tested for a plateau by relaxing its atoms further, towards 0.001 eV/Å, and then its cell if they moved, and any fall of over 0.5 meV per formula unit was kept. The cations are in one fixed quasi-random arrangement. Coordinations are Hoppe's effective ones, with their weighted bond lengths. The search for the tetragonal phase leans against forms in which Hf and Zr lose their eighth bond, and of two searches for a sevenfold phase, one that keeps it whole is preferred to one that half collapses. Two cells' levels are lined up by the mean electrostatic potential at their O atoms. There is no vibrational, surface or interface energy.", "known_errors": ["The checks against measurements give mean differences, for r²SCAN+rVV10 unless another method is named. Our marks were set beforehand. A value's is in brackets, and changes between compositions or stresses have to be within 50% of their size, with 80% going the right way.", "The polar phase's lattice constants, against measured ones of HfO2 with Ce, Y or Zr and of ZrO2: 0.6% off on 16 values (mark 1%). This met our marks.", "The HSE06 gap, against a film of Hf0.5Zr0.5O2: 6% too high on 1 value (mark 10%). This met our marks.", "The tetragonal phase's energy over the monoclinic's at 0 K, against the heats of that change in hot HfO2 and ZrO2: 28% too high on 2 values (mark 30%); the change is 98% off. This missed our marks.", "Whether the dopants with which one lab found a high remanent polarisation (Y, La, Sr, Ba, Nd, Sm and Er) favour polar over monoclinic HfO2, at 6.25%, more than those with a low one (Al, Ga, In, Mg, Co and Ni): 42 of 42 pairs go the right way. This met our marks. The order within either group wasn't tested.", "Which way HfO2's phases move with more Y, Sr, Ba, Mg or Ce, against experiment: 5 of 6 go the right way. This met our marks. The wrong one is Mg's.", "Other dopants weren't checked, nor the effects of vacancies or strain.", "VASP's r²SCAN+rVV10 differs by 6% on 23 energies (of 36 meV per formula unit on average).", "In undoped crystals, on 33 energies (of 47 meV per formula unit on average), the differences from the RPA are 6% for r²SCAN+rVV10, 33% for r²SCAN, 13% for PBEsol, 35% for LDA and 50% for HSE06.", "A doped cell's stress-free phases are searched twice, the second time harder. So a lower form may remain.", "Another quasi-random arrangement of the dopants changed 84 energies between phases by 24% on average, and 28 meV per formula unit at most."], "energy_over_the_polar_phase_meV_per_formula_unit": {"monoclinic (P2₁/c)": {"r²SCAN+rVV10": -28.7, "r²SCAN": -45.5, "PBEsol": -46.8, "LDA": -34.3, "HSE06": -58.7, "methods_agree_on_the_sign": "yes"}, "antipolar orthorhombic (Pbca)": {"r²SCAN+rVV10": -2.4, "r²SCAN": 0.2, "PBEsol": -1.8, "LDA": -2.2, "HSE06": 1.4, "methods_agree_on_the_sign": "too close to tell"}, "tetragonal (P4₂/nmc)": {"r²SCAN+rVV10": -19.1, "r²SCAN": -14.2, "PBEsol": -17.7, "LDA": -31.8, "HSE06": -17.2, "methods_agree_on_the_sign": "yes"}}, "lowest_of_these": {"r²SCAN+rVV10": "monoclinic", "r²SCAN": "monoclinic", "PBEsol": "monoclinic", "LDA": "monoclinic", "HSE06": "monoclinic"}, "r²SCAN+rVV10_over_the_polar_phase_in_two_other_quasi_random_arrangements_searched_once_meV_per_formula_unit": [{"monoclinic": -38.4, "antipolar": 12.2, "tetragonal": -18.1}, {"monoclinic": -35.2, "antipolar": 7.1, "tetragonal": -16.8}], "changes": {"from": "Hf0.5Zr0.5O2, stress-free", "the monoclinic (P2₁/c) phase's energy over the polar phase's, in meV per formula unit": {"r²SCAN+rVV10": 10.2, "r²SCAN": 10.2, "PBEsol": 9.6, "LDA": 9.9, "HSE06": 6.9, "methods_agree_on_the_sign": "yes"}, "the antipolar orthorhombic (Pbca) phase's energy over the polar phase's, in meV per formula unit": {"r²SCAN+rVV10": 14.4, "r²SCAN": 13.2, "PBEsol": 12.2, "LDA": 13.7, "HSE06": 11.9, "methods_agree_on_the_sign": "yes"}, "the tetragonal (P4₂/nmc) phase's energy over the polar phase's, in meV per formula unit": {"r²SCAN+rVV10": -73.0, "r²SCAN": -70.6, "PBEsol": -68.2, "LDA": -71.0, "HSE06": -71.4, "methods_agree_on_the_sign": "yes"}, "the polar phase's gap, in eV": {"r²SCAN+rVV10": -0.22, "r²SCAN": -0.22, "PBEsol": -0.2, "LDA": -0.22, "HSE06": -0.22, "methods_agree_on_the_sign": "yes"}, "the polar phase's last filled and first empty levels, in eV": {"HSE06": [0.14, -0.08]}}, "phases": {"polar orthorhombic (Pca2₁)": {"search": "PET-MAD relaxed 51 starts, of which 29 kept this phase, and r²SCAN+rVV10 refined 3.", "r²SCAN+rVV10": {"a_b_c_A": [5.258, 5.038, 5.069], "volume_per_cation_site_A3": 33.57, "by_element": {"Sc": {"coordination": 6.5, "bond_A": 2.161, "bader_charge_e": 2.13}, "Hf": {"coordination": 6.6, "bond_A": 2.122, "bader_charge_e": 2.73}, "Zr": {"coordination": 6.6, "bond_A": 2.14, "bader_charge_e": 2.69}, "P": {"coordination": 4.0, "bond_A": 1.568, "bader_charge_e": 3.83}, "O": {"coordination": 3.2, "bond_A": 2.094, "bader_charge_e": -1.36}}, "mean_anion_shifts_from_fluorite_A": {"tetragonal_along_a": 0.362, "polar_along_c": 0.256, "antipolar_along_c": 0.294}, "rms_shift_from_the_pure_phase_A": 0.18}, "r²SCAN": {"a_b_c_A": [5.277, 5.049, 5.085]}, "PBEsol": {"a_b_c_A": [5.249, 5.032, 5.063]}, "LDA": {"a_b_c_A": [5.202, 4.993, 5.02]}, "gap_eV": {"r²SCAN+rVV10": 4.36, "r²SCAN": 4.36, "PBEsol": 3.83, "LDA": 3.83, "HSE06": 5.5}}, "monoclinic (P2₁/c)": {"search": "PET-MAD relaxed 51 starts, of which 51 kept this phase, and r²SCAN+rVV10 refined 2.", "r²SCAN+rVV10": {"a_b_c_A": [5.312, 5.129, 5.165], "angles_deg": [90.0, 90.0, 98.8], "volume_per_cation_site_A3": 34.77, "by_element": {"Sc": {"coordination": 6.4, "bond_A": 2.144, "bader_charge_e": 2.13}, "Hf": {"coordination": 6.6, "bond_A": 2.122, "bader_charge_e": 2.72}, "Zr": {"coordination": 6.6, "bond_A": 2.133, "bader_charge_e": 2.68}, "P": {"coordination": 4.0, "bond_A": 1.56, "bader_charge_e": 3.85}, "O": {"coordination": 3.2, "bond_A": 2.092, "bader_charge_e": -1.36}}}, "r²SCAN": {"a_b_c_A": [5.337, 5.15, 5.166], "angles_deg": [90.0, 90.0, 98.9]}, "PBEsol": {"a_b_c_A": [5.308, 5.127, 5.158], "angles_deg": [90.0, 90.0, 99.1]}, "LDA": {"a_b_c_A": [5.255, 5.081, 5.123], "angles_deg": [90.0, 90.0, 99.1]}, "gap_eV": {"r²SCAN+rVV10": 4.28, "r²SCAN": 4.31, "PBEsol": 3.74, "LDA": 3.71, "HSE06": 5.38}, "last_filled_and_first_empty_levels'_shifts_from_the_polar_phase_eV": {"HSE06": [0.01, -0.11]}}, "antipolar orthorhombic (Pbca)": {"search": "PET-MAD relaxed 51 starts, of which 51 kept this phase, and r²SCAN+rVV10 refined 2.", "r²SCAN+rVV10": {"a_b_c_A": [5.251, 5.009, 5.08], "volume_per_cation_site_A3": 33.4, "by_element": {"Sc": {"coordination": 6.8, "bond_A": 2.162, "bader_charge_e": 2.13}, "Hf": {"coordination": 6.7, "bond_A": 2.13, "bader_charge_e": 2.73}, "Zr": {"coordination": 6.6, "bond_A": 2.141, "bader_charge_e": 2.69}, "P": {"coordination": 4.0, "bond_A": 1.561, "bader_charge_e": 3.83}, "O": {"coordination": 3.2, "bond_A": 2.097, "bader_charge_e": -1.36}}}, "r²SCAN": {"a_b_c_A": [5.262, 5.024, 5.095]}, "PBEsol": {"a_b_c_A": [5.243, 5.004, 5.073]}, "LDA": {"a_b_c_A": [5.201, 4.963, 5.029]}, "gap_eV": {"r²SCAN+rVV10": 4.29, "r²SCAN": 4.3, "PBEsol": 3.77, "LDA": 3.76, "HSE06": 5.44}, "last_filled_and_first_empty_levels'_shifts_from_the_polar_phase_eV": {"HSE06": [-0.02, -0.08]}}, "tetragonal (P4₂/nmc)": {"search": "PET-MAD relaxed 51 starts, of which 51 kept this phase, and r²SCAN+rVV10 refined 3.", "r²SCAN+rVV10": {"a_b_c_A": [5.178, 5.062, 5.061], "volume_per_cation_site_A3": 33.16, "by_element": {"Sc": {"coordination": 6.7, "bond_A": 2.173, "bader_charge_e": 2.14}, "Hf": {"coordination": 6.5, "bond_A": 2.132, "bader_charge_e": 2.74}, "Zr": {"coordination": 6.6, "bond_A": 2.146, "bader_charge_e": 2.7}, "P": {"coordination": 4.0, "bond_A": 1.565, "bader_charge_e": 3.86}, "O": {"coordination": 3.2, "bond_A": 2.103, "bader_charge_e": -1.37}}, "rms_shift_from_the_pure_phase_A": 0.19, "share_of_Hf_and_Zr_with_eight_bonds_of_those_that_vacancies_allow": 0.97}, "r²SCAN": {"a_b_c_A": [5.206, 5.073, 5.072]}, "PBEsol": {"a_b_c_A": [5.16, 5.056, 5.055]}, "LDA": {"a_b_c_A": [5.091, 5.018, 5.017]}, "gap_eV": {"r²SCAN+rVV10": 4.73, "r²SCAN": 4.73, "PBEsol": 4.18, "LDA": 4.17, "HSE06": 5.88}, "last_filled_and_first_empty_levels'_shifts_from_the_polar_phase_eV": {"HSE06": [-0.25, 0.13]}}, "non-polar orthorhombic (Pbcn)": {"search": "PET-MAD relaxed 51 starts, of which 47 kept this phase, and r²SCAN+rVV10 refined 3.", "not_found": "In r²SCAN+rVV10 it relaxed to a structure nearer to the tetragonal phase. It ended 0.19 Å rms from the pure tetragonal phase, with 0 atoms over 0.7 Å from its sites, and 7% of the way to the antipolar phase. That end lies at -19.1 meV per formula unit from the polar phase."}}, "r²SCAN+rVV10_structure_of_the_polar_phase": {"cell_A": [[10.517, 0.0, 0.0], [0.0, 10.076, 0.0], [0.0, 0.0, 10.139]], "fractional_positions": {"Sc": "0.0157 0.0115 0.0021", "Hf": "0.0178 0.0106 0.4987; 0.9866 0.2422 0.7532; 0.0064 0.5163 0.5032; 0.9839 0.7482 0.2481; 0.2713 0.2287 0.5067; 0.2537 0.7367 0.4874; 0.4911 0.2443 0.2542; 0.4848 0.2406 0.7511; 0.5184 0.5134 0.9936; 0.5238 0.4974 0.5059; 0.4836 0.7451 0.2375; 0.7345 0.0132 0.7514; 0.7715 0.2458 0.9996; 0.7688 0.2406 0.5025; 0.7676 0.7476 0.9974", "Zr": "0.9825 0.2411 0.2522; 0.0211 0.5242 0.0028; 0.9841 0.7493 0.7527; 0.2306 0.0137 0.2458; 0.2350 0.0019 0.7534; 0.2620 0.2444 0.9931; 0.2338 0.5081 0.7442; 0.2650 0.7414 0.9975; 0.5124 0.0115 0.9971; 0.5131 0.0002 0.4944; 0.4808 0.7406 0.7389; 0.7365 0.0123 0.2436; 0.7320 0.5131 0.2477; 0.7387 0.5106 0.7533; 0.7623 0.7488 0.5017", "P": "0.2305 0.4568 0.2890", "O": "0.1333 0.1628 0.1286; 0.1195 0.1510 0.3797; 0.1363 0.1425 0.6281; 0.1194 0.1507 0.8753; 0.0997 0.4432 0.2130; 0.1891 0.4069 0.4304; 0.0672 0.4081 0.6746; 0.1853 0.4180 0.9357; 0.1179 0.6769 0.1130; 0.0937 0.6566 0.3880; 0.1345 0.6427 0.6240; 0.1178 0.6442 0.8685; 0.0620 0.9255 0.1907; 0.1824 0.9133 0.4289; 0.0662 0.9112 0.6749; 0.1812 0.9122 0.9277; 0.3846 0.1254 0.1249; 0.3687 0.1024 0.3751; 0.3868 0.1033 0.6252; 0.3661 0.1109 0.8732; 0.3129 0.3563 0.2111; 0.4353 0.3353 0.4369; 0.3178 0.3371 0.6803; 0.4324 0.3447 0.9296; 0.4000 0.6276 0.1012; 0.3112 0.5815 0.3263; 0.3800 0.6024 0.5990; 0.3689 0.6064 0.8590; 0.3197 0.8532 0.1701; 0.4252 0.8257 0.4198; 0.3137 0.8373 0.6668; 0.4300 0.8509 0.9111; 0.6364 0.1509 0.1252; 0.6172 0.1434 0.3752; 0.6345 0.1444 0.6243; 0.6153 0.1477 0.8749; 0.5652 0.4105 0.1751; 0.6848 0.4040 0.4271; 0.5690 0.4095 0.6842; 0.6872 0.4136 0.9310; 0.6393 0.6485 0.1230; 0.5948 0.6332 0.3699; 0.6349 0.6399 0.6223; 0.6176 0.6502 0.8717; 0.5662 0.9127 0.1736; 0.6756 0.9061 0.4186; 0.5696 0.9071 0.6706; 0.6817 0.9148 0.9279; 0.8825 0.1120 0.1240; 0.8686 0.1115 0.3729; 0.8861 0.1076 0.6240; 0.8633 0.1149 0.8716; 0.8296 0.3503 0.1764; 0.9342 0.3454 0.4286; 0.8186 0.3426 0.6784; 0.9391 0.3469 0.9324; 0.8833 0.6078 0.1286; 0.8539 0.6125 0.3783; 0.8843 0.6105 0.6278; 0.8688 0.6096 0.8782; 0.8160 0.8440 0.1750; 0.9249 0.8511 0.4298; 0.8143 0.8443 0.6798; 0.9307 0.8459 0.9267"}}, "run_times": ["one phase's search with PET-MAD, and its r²SCAN+rVV10 relaxations in our DFT code, 20 runs (96 atoms): 147 to 1,056 s each on 8 vCPUs (AMD EPYC, AMD EPYC 9755, Intel Xeon).", "tighter r²SCAN+rVV10 relaxations of the phases in our DFT code, 12 runs (96 atoms): 68 to 113 s each on 8 vCPUs (AMD EPYC 9755).", "r²SCAN+rVV10 single points in our DFT code, with a search for lower electronic states and Bader charges (96 atoms): 2,458 s on 8 vCPUs (AMD EPYC 9755).", "the phases, bands and saddle relaxed again in r²SCAN, in our DFT code, with steps from PET-MAD (96 atoms): 4,539 s on 8 vCPUs (AMD EPYC 9755).", "tighter r²SCAN relaxations of the phases in our DFT code (96 atoms): 322 s on 8 vCPUs (AMD EPYC 9755).", "r²SCAN single points in our DFT code, with a search for lower electronic states (96 atoms): 827 s on 8 vCPUs (AMD EPYC 9755).", "the phases, bands and saddle relaxed again in PBEsol, in our DFT code, with steps from PET-MAD (96 atoms): 1,834 s on 8 vCPUs (AMD EPYC 9755).", "tighter PBEsol relaxations of the phases in our DFT code (96 atoms): 237 s on 8 vCPUs (AMD EPYC 9755).", "PBEsol single points in our DFT code, with a search for lower electronic states (96 atoms): 227 s on 8 vCPUs (AMD EPYC 9755).", "the phases, bands and saddle relaxed again in LDA, in our DFT code, with steps from PET-MAD (96 atoms): 4,156 s on 8 vCPUs (AMD EPYC 9755).", "tighter LDA relaxations of the phases in our DFT code (96 atoms): 183 s on 8 vCPUs (AMD EPYC 9755).", "LDA single points in our DFT code, with a search for lower electronic states (96 atoms): 192 s on 8 vCPUs (AMD EPYC 9755).", "HSE06 single points in our DFT code, with a search for lower electronic states, 2 runs (96 atoms): 66 to 67 s each on one H100.", "r²SCAN+rVV10 single points in our DFT code, with a search for lower electronic states, 3 runs (96 atoms): 222 to 309 s each on 8 vCPUs (AMD EPYC 9755)."]}